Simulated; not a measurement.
{"formula": "Cu2ZrTeSe2", "space_group": "C2/m", "property": "band gap", "method": {"name": "HSE06, without phonons or spin–orbit coupling, but for the values that name the coupling", "program": "dft", "known_error": "In our tests on nine compounds of Cu with an early transition metal, HSE06 was usually too wide, by 0.3 eV on average, and in two such oxides of Ag it was within 0.25."}, "notes": ["HSE06's band edges were sought on its k-mesh, at points where the ground state's bands lie at or near their edges, and where its own levels pointed to a narrower gap. So a place that symmetry doesn't fix is usually taken from those bands, and is only rough.", "The change that spin–orbit coupling makes to the gap is from HSE06 made self-consistent with it.", "Coordinates of k are in the reciprocal axes of the conventional cell."], "structure": {"cell": {"a": 19.892, "b": 3.933, "c": 6.988, "beta": 99.03}, "sites": [["Cu", "4i", 0.0505, 0, 0.1472], ["Cu", "4i", 0.288, 0, 0.5615], ["Zr", "4i", 0.3478, 0, 0.9567], ["Te", "4i", 0.0783, 0, 0.7971], ["Se", "4i", 0.2466, 0, 0.2193], ["Se", "4i", 0.4094, 0, 0.6621]], "relaxed_in": "r²SCAN", "starting_structure": "a calculated one from the Open Quantum Materials Database"}, "values": {"band_gap_eV": 0.54, "gap_type": "indirect", "valence_top_at": "Γ", "conduction_bottom_at": "zone-boundary point k = (0, 0, 0.5)", "least_direct_gap_eV": 0.84, "least_direct_gap_at": "near k = (0.12, 0, 0.25)", "band_gap_with_spin_orbit_eV": 0.46, "least_direct_gap_with_spin_orbit_eV": 0.77}, "ground_state": {"method": "r²SCAN", "program": "dft", "energy_above_hull_meV_per_atom": 54, "band_gap_eV": 0.15, "band_gap_with_spin_orbit_eV": 0.1, "magnetic_order": "none"}, "notes_on_the_results": {"notes": ["The coupling changes the ground state's gap by at most a third, and on average narrows its direct gaps by under a third of the least one, so the bands are taken not to be inverted by it."]}, "run_times": {"this_property": ["HSE06 single point with band energies, 12 runs (12 atoms): from 19 s (25 k-points, bands at 5 k-points) to 67 s (36 k-points, bands at 11 k-points) on 16 vCPUs, summing to 7.1 min.", "HSE06 single point, 3 runs (12 atoms): from 14 s (36 k-points) to 45 s (64 k-points) on 16 vCPUs, summing to 91 s.", "HSE06+SOC single point with band energies, 3 runs (12 atoms, 36 k-points): from 3.7 min (bands at 2 k-points) to 5.2 min (bands at 11 k-points) on 32 vCPUs (Intel Xeon), summing to 13 min.", "Together these used 9.5 vCPU-hours."]}}